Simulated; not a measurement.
{"material": "amorphous SiO₂/largely crystalline HfO₂ with an oxide layer of 75% Zr and 25% La", "family": "dipole layers between amorphous silica and largely crystalline hafnia", "design": {"dopant": "La", "codopant": "Zr", "share": 75}, "added_cations_1e14_per_cm2": {"La": 1.81, "Zr": 5.44}, "method": "Learned potentials made this structure. NEP89 quenched the two films, and PET-MAD relaxed them, and then, with every mass set to 25 u, melted the middle of the stack at 5000 K, held it at 3200 K for 4.5 ps, cooled it to 1400 K in 9 ps and then to 100 K, and relaxed it. r²SCAN at 500 eV (PAW, Γ point, dipole correction) then relaxed it for up to 12 steps, towards 0.12 eV/Å. Atoms tagged 0 stayed where the potentials put them, and those tagged 2 moved as one body. The undoped stacks' and crystalline oxides' values were calculated beforehand in the DFT code, with the same PAW files. A threshold shift is the vacuum step of a blank, which is the same stack with a layer of HfO₂, less this stack's.", "check_against_measurements": "This method missed its check: for six elements, differences between mean shifts were 0.32 V off, where 0.25 was allowed and predicting no change gives 0.44. That supports a large change's direction, and not its size. The other quantities are unchecked. No measured shift was compared for Zr.", "limits": "There is no silicon channel, gate metal or fixed charge, and the layer was put at the interface by hand. The potentials have no explicit long-range electrostatics. PET-MAD's energies favour large dipoles more than r²SCAN's do, so it probably exaggerates differences between layers. The slab's free faces can set its gap. The melt's height is fixed by an assumed volume for each oxide, which the added thickness mostly repeats.", "note": "This is one small glass. Its step scatters from glass to glass by 0.6 to 1.2 V, depending on the layer, so only the mean of many is a prediction. A state's shares are as the DFT code divides it among the atoms, and another division would give other shares.", "zero_of_the_shifts": "The blank only adds HfO₂ to HfO₂, which should shift nothing, yet its vacuum step lies 0.26 ± 0.05 V from that of the stack with no layer, for an unknown cause. So the zero of these shifts is unsure by about that much, and those from the blank were mostly more negative than the measured ones. This layer's mean shift is negative from the blank and positive from the stack with no layer, so the calculation doesn't show which way it moves a threshold.", "threshold_shift_of_all_cells_V": {"mean": -0.254, "standard_error": 0.067, "cells": 128, "mean_from_the_stack_with_no_layer": 0.01}, "r2SCAN": {"vacuum_step_hafnia_less_silica_eV": -1.704, "slab_gap_eV": 4.276, "highest_filled_state_shares": {"O": 0.94, "Si": 0.0, "Hf": 0.05, "Zr": 0.0, "La": 0.0}, "lowest_empty_state_shares": {"O": 0.41, "Si": 0.0, "Hf": 0.55, "Zr": 0.04, "La": 0.0}, "threshold_shift_V": 0.956, "largest_force_left_eV_per_angstrom": 0.109, "dopants": {"La": {"effective_coordination_number": 7.12, "oxygen_bond_angstrom": 2.532, "share_of_its_oxygens_on_Si": 0.4, "share_of_its_oxygens_on_Hf": 0.73}, "Zr": {"effective_coordination_number": 4.55, "oxygen_bond_angstrom": 2.029, "share_of_its_oxygens_on_Si": 0.46, "share_of_its_oxygens_on_Hf": 0.5}}, "Si_O_Si_bridges": 40, "oxygens_on_one_Si": 16, "O_O_bonds": 0}, "structure_from_the_learned_potentials": {"cell_angstrom": [10.5, 10.5, 29.0], "elements": "O Si Si O Si Si O O O O O O O O Si Si O Si O O Si O Si O O O O O O O O O Si Si Si Si O Si O O O O O O O O O Si Si Si O O Si O Si Si Si O O Si O Si O O O O O O O O Si O O O O Hf O Hf Hf O O Hf O O Hf O O O O O O O O O Hf O O O O Hf Hf O Hf Hf Hf O O Hf O Hf O O Hf Hf Hf O Hf O Hf Hf O Hf O O O O O O O O O O O O Hf O O Hf O O Hf Hf O O O O O O O Zr La O O Zr O Zr Zr Zr O La O O O Zr O O O", "tags": "00111101010010011110101010000111100000111001111110000100010111100000100121211221211121122222111212121221122221222221121211111112212111122221121211111111111111111111111", "positions_angstrom": [[3.792, 8.636, 7.576], [7.759, 6.128, 5.843], [8.717, 2.878, 9.139], [2.921, 2.055, 12.775], [10.309, 8.804, 8.772], [0.067, 9.664, 11.58], [2.529, 9.743, 5.647], [3.99, 5.324, 9.803], [0.84, 8.974, 7.45], [9.652, 7.309, 8.963], [9.82, 1.981, 7.978], [0.315, 0.647, 5.958], [0.603, 9.066, 10.162], [5.934, 2.507, 5.552], [5.158, 8.145, 8.317], [1.756, 1.907, 11.624], [8.713, 4.87, 17.432], [3.157, 0.973, 9.055], [4.325, 6.022, 12.432], [5.305, 6.587, 7.935], [8.422, 0.235, 10.051], [7.894, 6.068, 7.454], [4.092, 8.959, 10.79], [7.062, 10.428, 5.507], [3.1, 7.694, 10.875], [6.581, 5.103, 5.395], [7.075, 1.338, 7.705], [5.059, 8.904, 5.269], [7.426, 7.683, 5.434], [5.325, 8.414, 9.873], [0.692, 3.087, 11.824], [7.0, 2.949, 9.368], [1.047, 8.093, 14.012], [0.003, 4.905, 5.982], [1.467, 10.311, 6.732], [2.9, 5.617, 5.776], [6.392, 8.9, 7.574], [5.436, 4.038, 5.86], [1.889, 5.506, 11.531], [4.803, 9.447, 12.153], [1.028, 6.458, 14.107], [0.161, 3.307, 5.828], [8.515, 2.015, 5.656], [0.394, 8.488, 15.497], [9.065, 9.888, 8.79], [9.036, 1.735, 10.262], [2.51, 1.995, 10.146], [7.948, 6.199, 13.682], [6.166, 1.574, 8.963], [7.073, 1.446, 6.086], [10.377, 5.223, 7.581], [4.625, 1.343, 8.284], [3.629, 8.592, 5.94], [8.964, 4.501, 9.392], [6.535, 8.962, 5.936], [9.963, 1.967, 6.358], [4.356, 5.309, 8.2], [0.375, 3.193, 16.908], [9.2, 5.596, 5.261], [3.325, 6.085, 11.133], [3.392, 10.149, 9.959], [10.007, 2.76, 15.581], [6.768, 0.413, 10.017], [1.372, 5.433, 5.308], [4.016, 4.548, 5.189], [2.956, 5.472, 7.401], [5.168, 4.098, 7.475], [2.117, 0.875, 7.805], [8.925, 9.915, 11.376], [3.246, 7.139, 5.368], [9.157, 5.873, 8.434], [9.071, 5.481, 12.792], [4.315, 7.436, 23.811], [7.224, 7.368, 12.809], [0.818, 10.25, 23.766], [6.068, 9.777, 19.556], [4.256, 9.224, 20.195], [0.817, 3.63, 22.276], [4.318, 8.882, 22.289], [6.321, 1.117, 19.032], [6.07, 5.045, 21.795], [2.731, 4.796, 19.537], [3.714, 7.173, 15.625], [1.329, 10.412, 17.329], [4.317, 3.63, 22.278], [9.474, 10.132, 18.592], [2.671, 1.655, 15.78], [6.069, 10.295, 21.805], [0.816, 4.996, 23.751], [7.815, 10.25, 23.766], [7.819, 4.997, 23.751], [2.568, 5.044, 21.795], [7.682, 3.918, 20.258], [3.078, 3.383, 18.089], [2.482, 9.893, 19.382], [7.815, 2.192, 23.807], [7.995, 6.44, 19.649], [7.815, 7.437, 23.81], [5.152, 0.828, 14.692], [6.066, 6.292, 23.381], [7.201, 8.01, 16.404], [4.315, 2.19, 23.809], [0.817, 8.884, 22.292], [1.802, 1.927, 17.616], [4.096, 6.998, 17.618], [2.568, 2.516, 21.994], [9.567, 7.769, 22.0], [7.817, 8.883, 22.29], [9.566, 10.296, 21.81], [6.319, 5.41, 19.825], [6.066, 7.769, 21.998], [2.566, 10.296, 21.807], [9.566, 6.291, 23.381], [9.565, 1.049, 23.39], [2.567, 6.292, 23.381], [0.753, 8.915, 20.124], [9.438, 4.572, 19.436], [0.817, 2.192, 23.806], [9.897, 0.96, 19.954], [6.066, 1.045, 23.388], [9.08, 7.991, 17.377], [9.447, 7.978, 19.385], [10.488, 6.321, 18.938], [5.992, 8.57, 14.84], [0.906, 4.031, 20.092], [3.644, 0.857, 18.367], [6.063, 4.303, 18.181], [9.566, 2.517, 21.996], [4.321, 10.248, 23.763], [0.081, 8.603, 12.795], [4.318, 4.996, 23.752], [6.013, 6.289, 16.537], [9.406, 2.538, 19.064], [4.426, 3.661, 20.159], [9.992, 9.917, 16.621], [9.568, 5.044, 21.794], [6.065, 2.517, 21.995], [7.816, 3.631, 22.277], [2.568, 7.77, 21.999], [4.452, 6.223, 19.495], [7.058, 4.428, 16.411], [2.567, 1.047, 23.389], [7.79, 9.001, 20.211], [0.817, 7.436, 23.81], [7.513, 0.395, 13.56], [8.464, 6.819, 15.124], [0.956, 0.484, 11.844], [8.341, 2.951, 15.522], [5.919, 2.611, 16.409], [0.45, 4.829, 12.767], [3.41, 9.688, 15.704], [7.843, 10.052, 16.285], [2.435, 5.89, 17.86], [3.881, 2.387, 14.459], [6.778, 5.153, 14.279], [4.82, 6.087, 14.34], [6.55, 9.244, 13.039], [7.139, 1.155, 15.312], [3.06, 8.632, 17.893], [0.185, 6.097, 16.51], [0.155, 3.785, 14.516], [4.147, 4.324, 14.798], [10.016, 1.122, 15.521], [5.008, 2.489, 18.438], [2.418, 8.904, 13.916], [1.305, 1.168, 19.579], [5.897, 8.552, 17.915]]}, "structure_after_r2SCAN": {"cell_angstrom": [10.5, 10.5, 29.0], "elements": "O Si Si O Si Si O O O O O O O O Si Si O Si O O Si O Si O O O O O O O O O Si Si Si Si O Si O O O O O O O O O Si Si Si O O Si O Si Si Si O O Si O Si O O O O O O O O Si O O O O Hf O Hf Hf O O Hf O O Hf O O O O O O O O O Hf O O O O Hf Hf O Hf Hf Hf O O Hf O Hf O O Hf Hf Hf O Hf O Hf Hf O Hf O O O O O O O O O O O O Hf O O Hf O O Hf Hf O O O O O O O Zr La O O Zr O Zr Zr Zr O La O O O Zr O O O", "tags": "00111101010010011110101010000111100000111001111110000100010111100000100121211221211121122222111212121221122221222221121211111112212111122221121211111111111111111111111", "positions_angstrom": [[3.792, 8.636, 7.576], [7.759, 6.128, 5.843], [8.716, 2.869, 9.137], [3.028, 1.951, 12.778], [10.307, 8.798, 8.748], [0.082, 9.619, 11.543], [2.529, 9.743, 5.647], [4.011, 5.24, 9.778], [0.84, 8.974, 7.45], [9.651, 7.31, 8.955], [9.82, 1.981, 7.978], [0.315, 0.647, 5.958], [0.618, 9.073, 10.116], [5.934, 2.507, 5.552], [5.158, 8.145, 8.317], [1.853, 1.791, 11.655], [8.733, 4.744, 17.12], [3.169, 0.946, 9.043], [4.28, 6.003, 12.309], [5.305, 6.587, 7.935], [8.436, 0.232, 10.027], [7.894, 6.068, 7.454], [4.051, 8.899, 10.75], [7.062, 10.428, 5.507], [3.062, 7.63, 10.706], [6.581, 5.103, 5.395], [7.075, 1.338, 7.705], [5.059, 8.904, 5.269], [7.426, 7.683, 5.434], [5.34, 8.397, 9.874], [0.754, 2.941, 11.826], [6.999, 2.932, 9.384], [1.119, 7.936, 13.771], [0.003, 4.905, 5.982], [1.467, 10.311, 6.732], [2.9, 5.617, 5.776], [6.392, 8.9, 7.574], [5.436, 4.038, 5.86], [1.84, 5.439, 11.342], [4.77, 9.359, 12.115], [1.054, 6.314, 13.903], [0.161, 3.307, 5.828], [8.515, 2.015, 5.656], [0.661, 8.414, 15.299], [9.065, 9.883, 8.766], [9.045, 1.726, 10.258], [2.56, 1.939, 10.169], [8.015, 6.114, 13.351], [6.165, 1.564, 8.964], [7.073, 1.446, 6.086], [10.377, 5.223, 7.581], [4.625, 1.343, 8.284], [3.629, 8.592, 5.94], [8.96, 4.49, 9.376], [6.535, 8.962, 5.936], [9.963, 1.967, 6.358], [4.356, 5.309, 8.2], [0.401, 3.157, 16.751], [9.2, 5.596, 5.261], [3.286, 6.038, 11.026], [3.391, 10.102, 9.913], [10.014, 2.657, 15.444], [6.78, 0.391, 10.003], [1.372, 5.433, 5.308], [4.016, 4.548, 5.189], [2.956, 5.472, 7.401], [5.168, 4.098, 7.475], [2.117, 0.875, 7.805], [8.939, 9.898, 11.344], [3.246, 7.139, 5.368], [9.157, 5.873, 8.434], [9.1, 5.368, 12.436], [4.426, 7.234, 23.514], [7.304, 7.258, 12.438], [0.929, 10.049, 23.469], [6.176, 9.599, 19.256], [4.376, 9.038, 19.912], [0.928, 3.429, 21.979], [4.429, 8.68, 21.992], [6.377, 0.91, 18.593], [6.18, 4.844, 21.497], [2.831, 4.69, 19.245], [3.796, 7.137, 15.415], [1.411, 10.325, 17.146], [4.428, 3.428, 21.981], [9.569, 9.936, 18.312], [2.687, 1.63, 15.678], [6.18, 10.094, 21.507], [0.928, 4.794, 23.454], [7.926, 10.048, 23.468], [7.93, 4.795, 23.454], [2.678, 4.842, 21.498], [7.797, 3.728, 19.956], [3.148, 3.291, 17.812], [2.571, 9.758, 19.154], [7.926, 1.99, 23.51], [8.087, 6.281, 19.368], [7.926, 7.235, 23.513], [5.09, 0.574, 14.686], [6.177, 6.09, 23.084], [7.352, 7.843, 16.102], [4.426, 1.988, 23.512], [0.928, 8.682, 21.994], [1.791, 1.852, 17.511], [4.221, 6.933, 17.376], [2.679, 2.314, 21.697], [9.678, 7.568, 21.702], [7.928, 8.681, 21.993], [9.677, 10.094, 21.512], [6.434, 5.228, 19.535], [6.177, 7.567, 21.701], [2.677, 10.095, 21.51], [9.677, 6.089, 23.084], [9.676, 0.847, 23.093], [2.678, 6.09, 23.084], [0.867, 8.689, 19.841], [9.534, 4.352, 19.087], [0.928, 1.99, 23.509], [9.897, 0.76, 19.695], [6.177, 0.843, 23.091], [9.237, 7.801, 17.081], [9.56, 7.774, 19.092], [10.586, 6.105, 18.661], [6.163, 8.338, 14.52], [1.02, 3.821, 19.759], [3.638, 0.8, 18.259], [6.165, 4.11, 17.898], [9.677, 2.315, 21.698], [4.432, 10.046, 23.466], [0.03, 8.488, 12.692], [4.429, 4.794, 23.454], [6.102, 6.164, 16.28], [9.475, 2.317, 18.73], [4.535, 3.495, 19.873], [10.109, 9.792, 16.371], [9.679, 4.842, 21.497], [6.176, 2.315, 21.698], [7.927, 3.43, 21.98], [2.678, 7.568, 21.702], [4.585, 6.06, 19.221], [7.077, 4.284, 16.107], [2.678, 0.845, 23.092], [7.912, 8.862, 19.921], [0.928, 7.235, 23.513], [7.419, 0.346, 13.37], [8.589, 6.763, 14.76], [1.027, 0.381, 11.884], [8.338, 2.691, 15.418], [5.825, 2.53, 16.048], [0.45, 4.722, 12.591], [3.248, 9.582, 15.414], [7.99, 9.858, 15.99], [2.547, 5.822, 17.614], [4.014, 2.328, 14.478], [6.877, 5.079, 14.006], [4.919, 6.059, 14.156], [6.628, 9.121, 12.728], [7.067, 0.94, 15.158], [3.195, 8.57, 17.634], [0.281, 5.899, 16.227], [0.013, 3.8, 14.412], [4.254, 4.311, 14.684], [10.218, 1.039, 15.341], [5.044, 2.351, 18.17], [2.506, 8.657, 13.516], [1.299, 0.98, 19.423], [6.04, 8.383, 17.645]]}, "run_times": ["melt and quench of 2 cells with the learned potential PET-MAD, 64 runs (167 atoms): 2,457 to 5,868 s each on 4 vCPUs (AMD EPYC, Intel Xeon).", "r²SCAN relaxation, 128 runs (167 atoms): 83 to 925 s each on 16 vCPUs (AMD EPYC, Intel Xeon).", "HSE06 single point, 4 runs (167 atoms): 431 to 597 s each on 16 vCPUs (AMD EPYC)."]}